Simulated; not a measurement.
{"what": "the Cl 2p, Si 2p and O 1s XPS lines at a defect", "defect": "a dangling bond on Si, backed by two O and one Si", "passivant": "Cl", "place": "1.4 Å into the amorphous SiO₂ from interface 1, Si(110) under SiO₂", "stack": "SiO₂ on Si(110)", "series": ["XPS lines: one dangling bond's passivants (at H123, a dangling bond on Si, backed by two O and one Si) in a stack of SiO₂ on Si(110), by the passivant", "XPS lines: Cl on the dangling bonds in a stack of SiO₂ on Si(110)", "XPS lines: Cl, at the dangling bond that H123 leaves in a stack of SiO₂ on Si(110), and in stacks of the same bonding, by the channel's share of Ge"], "model": "The clean cell has 231 atoms and is 10.9 × 11.5 Å in the plane. It repeats 19 Å of Si and 12 Å of amorphous SiO₂, with no vacuum. In the plane the Si has r²SCAN's lattice constant (a = 5.444 Å). The film is one small, fully bonded network of about 2.3 g/cm³, which stands in for the glass. The channel's atoms with one, two and three bonds to O number 10, 1 and 0 at interface 1, and 10, 0 and 0 at interface 2. The cell is one of 48 networks that were annealed by switching bonds under a model of springs, with six H atoms on chosen sorts of site. The learned potential PET-MAD relaxed the lowest, and r²SCAN chose among eight for a low energy, a clean gap, a small field in the channel and a usual density. The cell was aged until 47 anneals and pushes with PET-MAD proposed nothing that r²SCAN put 0.01 eV lower. r²SCAN then relaxed its atoms and its period. A real interface has many local structures, and this is only one.", "method": "XPS binding energies by ΔSCF in VASP 6.6.1, with plane waves to 420 eV and PAW potentials, in the screened hybrid HSE06, the meta-GGA r²SCAN and the GGA PBEsol, each self-consistent. A binding energy is the total energy with one core electron taken from one atom, less the ground state's, with the atoms held. The valence electrons relax about the hole. The hole is spherical and has no spin, and the other core electrons are frozen, so there are no multiplets, spin–orbit splittings, satellites or widths. The structures were relaxed beforehand in our DFT code's HSE06. The runs have the one k-point (¼, ¼, ¼). The electron leaves the cell, and the hole's periodic images are removed by this study's own solution of Komsa and Pasquarello's model, with the layers' calculated optical permittivities. That leaves a lone hole at its nearest interface, with the thick layer on each side going on for ever, and with any layer of under 8.5 Å between them as it is. No layer has free carriers. The defect has the lowest form that a search found near its site, from starts that were built by rule or proposed by learned potentials. It's named as it was built, and its bonds show what it became. Only a few of the added and near atoms have a hole. Most near ones were picked for a bond to an added atom or for the largest change of their potential in our DFT code, so they aren't typical. Each charge has the spin that a search for lower electronic states found in our DFT code, and keeps it with the hole. Of the charges that stayed at the defect, those given are up to three that HSE06 has lowest as the Fermi level crosses the gap of Si, with the one at its top, and the neutral one of a bare O vacancy. None under −4 was tried, and those over +4 only for some impurities and added protons. The defect's own images are removed by that model too, with static permittivities, and its cell is lined up with the clean stack at the far atoms. The PAW files are Cl_GW, H, O and Si_GW. VASP's warning from BRMIX comes once, as a charged cell's run starts from neutral atoms' densities, and is harmless there. Where mixing didn't settle, a run went on by direct minimisation, and any error from FEXCP is that first try's.", "known_errors": "Against measurements, this study's HSE06 values (r²SCAN's at metals) were off on average by 0.32 eV (28.4%) in 55 shifts of atoms at interfaces or defects (with the right sign in 50 of the 51 of 0.3 eV or more), 0.33 eV (12.1%) in 16 shifts between layers (with the right sign in 16 of the 16 of 0.3 eV or more) and 0.42 eV (42% of a typical shift of 1 eV) in 38 lines counted from another element's or from a metal's Fermi level. Our marks are 25% with nine right signs in ten for each of the first two groups, and 0.5 eV for the third. By those, the first misses. Without GeO₂'s values, whose miss led us to change Ge's PAW file, the first group was 0.29 eV (26.6%) off, and the first misses. 49 more measured values have no calculated one. A measured peak's assignment to a bonding is itself often inferred, and some were measured on another shell, as Ga's and Ge's 3d. Of the shifts in the first two groups, Si's 36 were 0.20 eV (10.8%) off; O's 12 were 0.50 eV (32.1%) off. As a test of the frozen core, HSE06's shifts between gas molecules were set against all-electron ΔSCF in PySCF: Cl 2p was, on average over 2 shifts, 0.04 eV (4%) too large; Si 2p was, on average over 5 shifts, 0.26 eV (12%) too large; O 1s was, on average over 15 shifts, 0.02 eV (1%) off. In r²SCAN, a cell of twice the area moved six shifts in three clean stacks by up to 0.04 eV (4% of a shift of 1 eV), and a 4 × 4 mesh of k-points by up to 0.01. A shift between two layers includes this model's interface dipole. Its error can only be judged from the band offsets, which have the functional's own error too. In our DFT code's HSE06 its barrier for holes from Si into amorphous SiO₂, as a mean over its interfaces, is 0.91 eV (20%) under the median of 4 laboratories' measurements. Over this study's defects the size checks average 0.02, 0.03 and 0.07 eV at charges 0, ±1 and ±2 (about 9, 3 and 6% of the initial-state changes), though far-reaching forms have none. At ±3 and ±4, where few have one, the correction for the defect's images averages 0.4 eV (25%). No higher charge has one, so those are the least sure. ", "conventions": "A shift is positive where the binding energy is higher, and counts from a layer's mean line in the clean stack: Si 2p from that of the Si and O 1s from that of the amorphous SiO₂. A mean line is that of the layer's regular inner atoms, with their mean initial state and the mean screening of up to three of them. A shift's initial-state part is that of the core's Kohn–Sham level in the ground state, and its final-state part is the rest, which comes from how the hole is screened. Each binding energy is calculated as a difference from the same line in a gas, and put on an absolute scale by the measured Cl 2p₃/₂ at 207.22 eV in HCl (as given in Jolly, Lawrence Berkeley Laboratory report LBL-2565, 1974, on an old scale that is probably about 0.2 eV low), Si 2p at 107.3 eV in SiH₄ (as given in Ozaki, arXiv:1607.05544, 2016) and O 1s at 539.9 eV in H₂O (as given in Huang, J. Chem. Theory Comput., 20, 7990, 2024). A shift uses no measured value. The valence edge of Si is its bulk's, at the layer's middle in the clean stack, in each functional's own bands, and a crystal's includes spin–orbit coupling. Its distance from this cell's last filled level is our DFT code's, with r²SCAN's for PBEsol. A measurement from the Fermi level is higher by that level's height over the edge. An IAO charge is an atom's charge in our DFT code's intrinsic atomic orbitals, in HSE06, without the hole. Atoms keep their numbers in the clean stack. A depth counts from the plane that divides two layers, which an interface's own atoms can lie on either side of. Both interfaces are Si(110) under SiO₂. Added atoms follow the last. A change is an atom's binding energy with the defect, less its own in the clean stack. Places in Å count from the defect's centre, with z across the layers.", "mean_lines_of_the_clean_stack": [{"line": "Si 2p", "layer": "Si", "inner_atoms": 72, "of_which_a_hole_counts_in_the_mean": 1, "shift_eV": "the zero", "Si 2p binding energy from the valence edge of Si, eV": {"HSE06": 99.14, "r²SCAN": 99.28, "PBEsol": 99.59}, "standard_deviation_of_their_initial_state_shifts_in_PBEsol_eV": 0.04, "slope_of_the_layer's_initial_state_shifts_along_z_in_PBEsol_eV_per_nm": 0.02, "part of the line that is screening by the other layers, in the continuum model, eV": 0.02}, {"line": "Si 2p", "layer": "amorphous SiO₂", "inner_atoms": 17, "of_which_a_hole_counts_in_the_mean": 3, "shift_eV": {"HSE06": 3.9, "r²SCAN": 4.02, "PBEsol": 3.65}, "Si 2p binding energy from the valence edge of Si, eV": {"HSE06": 103.04, "r²SCAN": 103.3, "PBEsol": 103.24}, "standard_deviation_of_their_initial_state_shifts_in_PBEsol_eV": 0.13, "slope_of_the_layer's_initial_state_shifts_along_z_in_PBEsol_eV_per_nm": 0.04, "part of the line that is screening by the other layers, in the continuum model, eV": -0.26}, {"line": "O 1s", "layer": "amorphous SiO₂", "inner_atoms": 34, "of_which_a_hole_counts_in_the_mean": 3, "shift_eV": "the zero", "O 1s binding energy from the valence edge of Si, eV": {"HSE06": 532.06, "r²SCAN": 532.38, "PBEsol": 532.55}, "standard_deviation_of_their_initial_state_shifts_in_PBEsol_eV": 0.11, "slope_of_the_layer's_initial_state_shifts_along_z_in_PBEsol_eV_per_nm": 0.04, "part of the line that is screening by the other layers, in the continuum model, eV": -0.22}], "the_same_atoms_in_the_clean_stack": [{"atom": "Si122", "place": "1.4 Å into the amorphous SiO₂ from interface 1", "bonds_angstrom": {"H123": 1.473, "O228": 1.619, "O189": 1.627, "Si113": 2.337}, "iao_charge": 1.2, "Si 2p shift, eV": {"HSE06": 1.9, "r²SCAN": 1.99, "PBEsol": 1.74}, "parts_of_PBEsol's_shift_eV": {"initial_state": 0.55, "final_state": 1.19}}, {"atom": "O189", "place": "1.8 Å into the amorphous SiO₂ from interface 1", "bonds_angstrom": {"Si157": 1.613, "Si122": 1.627}, "bond_angles_degrees": [142], "iao_charge": -0.91, "O 1s shift, eV": {"HSE06": -0.63, "r²SCAN": -0.62, "PBEsol": -0.62}, "parts_of_PBEsol's_shift_eV": {"initial_state": -0.01, "final_state": -0.61}}], "with_the_defect": [{"charge": "0", "net_spin_moment_mu_B": 0, "Fermi levels at which our DFT code's HSE06 has it lowest of the charges that stayed at the defect, in eV over the valence edge of Si where that layer comes nearest, in a gap of 1.13 eV": [0.0, 1.13], "place": "1.8 Å into the amorphous SiO₂ from interface 1", "new_bonds_angstrom": {"Si122–Cl232": 2.03}, "atoms_with_a_hole": [{"atom": "Cl232", "which": "added", "place": "2.4 Å into the amorphous SiO₂ from interface 1", "bonds_angstrom": {"Si122": 2.032}, "iao_charge": -0.28, "Cl 2p₃/₂ binding energy from the valence edge of Si, eV": {"HSE06": 198.74, "r²SCAN": 199.03, "PBEsol": 199.16}}, {"atom": "Si122", "which": "bonded to the added Cl", "place": "1.3 Å into the amorphous SiO₂ from interface 1", "bonds_angstrom": {"O228": 1.604, "O189": 1.615, "Cl232": 2.032, "Si113": 2.32}, "iao_charge": 1.3, "Si 2p shift, eV": {"HSE06": 2.54, "r²SCAN": 2.6, "PBEsol": 2.31}, "parts_of_PBEsol's_shift_eV": {"initial_state": 1.16, "final_state": 1.15}, "change_eV": {"HSE06": 0.64, "r²SCAN": 0.62, "PBEsol": 0.57}, "parts_of_PBEsol's_change_eV": {"initial_state": 0.61, "final_state": -0.04}}, {"atom": "O189", "which": "2.2 Å from the defect's centre", "place": "1.8 Å into the amorphous SiO₂ from interface 1", "bonds_angstrom": {"Si122": 1.615, "Si157": 1.619}, "bond_angles_degrees": [138], "iao_charge": -0.91, "O 1s shift, eV": {"HSE06": -0.44, "r²SCAN": -0.44, "PBEsol": -0.46}, "parts_of_PBEsol's_shift_eV": {"initial_state": 0.17, "final_state": -0.63}, "change_eV": {"HSE06": 0.19, "r²SCAN": 0.18, "PBEsol": 0.16}, "parts_of_PBEsol's_change_eV": {"initial_state": 0.19, "final_state": -0.03}}], "near_atoms_angstrom": {"Cl232": [-0.8, 0.29, 0.56], "Si122": [0.8, -0.29, -0.56], "O228": [1.87, 0.87, -0.27], "O189": [1.29, -1.73, -0.02], "Si113": [0.01, -0.28, -2.74], "Si154": [2.18, 2.44, -0.45], "O193": [-2.24, 1.93, -1.52], "O202": [-1.55, -2.15, 2.14], "Si118": [-1.25, 1.73, -2.81], "O197": [1.12, 3.27, -1.36], "Si157": [2.17, -2.98, -0.55], "O163": [-2.34, 0.55, 2.86], "Si130": [-2.63, -1.03, 2.62], "Si117": [-1.13, -2.33, -2.92], "H129": [0.54, 0.93, 3.86], "O175": [-3.73, -1.04, 1.41], "Si155": [-3.28, 2.62, -0.51], "O207": [-4.01, 1.44, 0.33], "O226": [3.38, -2.38, -1.41]}, "PBEsol's initial-state changes of the near atoms' lines, with no hole, eV": {"Si122 2p": 0.61, "O228 1s": 0.09, "O189 1s": 0.19, "Si113 2p": 0.14, "Si154 2p": 0.03, "O193 1s": -0.06, "O202 1s": -0.12, "Si118 2p": 0.01, "O197 1s": 0.09, "Si157 2p": 0.06, "O163 1s": -0.13, "Si130 2p": -0.02, "Si117 2p": 0.06, "O175 1s": -0.01, "Si155 2p": -0.02, "O207 1s": 0.01, "O226 1s": 0.08}}], "agreement_of_the_functionals_on_the_changes": {"margin": 0.1, "all methods": {"on_each_atom's_sign": {"agree": 2, "disagree": 0}, "on_each_pair's_order": {"agree": 1, "disagree": 0}}, "r²SCAN against HSE06": {"on_each_atom's_sign": {"agree": 2, "disagree": 0}, "on_each_pair's_order": {"agree": 1, "disagree": 0}, "mean_difference": -0.015, "mean_absolute_difference_as_percent_of_the_mean_size": 3.6, "mean_absolute_difference_in_changes_between_atoms_as_percent_of_their_mean_size": 2.2}, "PBEsol against HSE06": {"on_each_atom's_sign": {"agree": 2, "disagree": 0}, "on_each_pair's_order": {"agree": 1, "disagree": 0}, "mean_difference": -0.05, "mean_absolute_difference_as_percent_of_the_mean_size": 12.0, "mean_absolute_difference_in_changes_between_atoms_as_percent_of_their_mean_size": 8.9}}, "median minutes for one hole on 32 CPUs, with each functional starting from the last one's orbitals": {"PBEsol": 3.1, "r²SCAN": 4.1, "HSE06": 13.1}, "run_times": ["single points of the ground state in VASP, in PBEsol, then r²SCAN, then HSE06, 2 runs (231 atoms): 1,434 to 1,676 s each on 32 vCPUs (AMD EPYC).", "single points with a core hole in VASP, in PBEsol, then r²SCAN, then HSE06, 12 runs (231 atoms): 803 to 1,592 s each on 32 vCPUs (AMD EPYC, Intel Xeon)."]}